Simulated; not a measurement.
{"formula": "TlGeBr3", "space_group": "Pnma", "property": "relaxed structure and formation energy", "method": {"name": "r²SCAN+rVV10", "program": "our DFT code"}, "notes": ["A learned potential took the relaxation's first steps, and DFT finished it. No distortion of lower symmetry was looked for, except any that an order of spins or orbitals brings, so the crystal may be unstable against one.", "The values with spin–orbit coupling rest on a further run, with no atom moved. All the others leave it out. In our tests on six compounds, our DFT code and VASP differed by 0.01 eV per atom on average in the coupling's effect on the formation energy.", "The hull is built from a list of measured and predicted phases of these elements, in the same method. Most of those were relaxed by a learned potential and then loosely by DFT, which in a few left the potential's cell as it was.", "Without spin–orbit coupling, which lowers free atoms of Tl, Pb, Bi and Po, the cohesive energy is too high.", "A label such as Br1 counts that element's sites, in the structure's order.", "The formation energy is relative to hcp Tl, diamond Ge and solid Br₂.", "Without spin–orbit coupling, the gap in r²SCAN+rVV10 of a halide of Tl or Pb is typically about 10% too narrow."], "values": {"formation_energy_eV_per_atom": -0.745, "energy_above_hull_meV_per_atom": 0, "cohesive_energy_eV_per_atom": 2.92, "band_gap_eV": 2.45, "gap_is_direct": false, "least_direct_gap_eV": 2.56, "density_g_per_cm3": 5.79, "volume_Å3_per_atom": 29.66, "magnetic_order": "none", "formation_energy_with_spin_orbit_eV_per_atom": -0.707, "band_gap_with_spin_orbit_eV": 2.38, "least_direct_gap_with_spin_orbit_eV": 2.48, "dimensions_of_bonding": 3, "is_polar": false, "nearest_neighbours_Å": {"Ge–Br": 2.56, "Tl–Br": 3.38}, "neighbours": {"Tl": "9 Br at 3.38 to 3.62 Å", "Ge": "6 Br (1 at 2.56, 4 at 2.83 and 1 at 3.18 Å)", "Br1": "1 Ge at 2.56 Å and 4 Tl (2 at 3.42 and 2 at 3.46 Å)", "Br2": "2 Ge at 2.83 Å (94° apart) and 3 Tl (2 at 3.38 and 1 at 3.52 Å)", "Br3": "3 Ge (2 at 2.83 and 1 at 3.18 Å, the nearest two 94° apart) and 2 Tl at 3.42 and 3.62 Å"}, "lowest_mixture_of_other_formulas": [{"formula": "TlGe2Br5", "space_group": "I4/mcm", "share_of_atoms": 0.686, "formation_energy_eV_per_atom": -0.675, "structure_is_by_analogy": true}, {"formula": "Tl4GeBr6", "space_group": "P4/mnc", "share_of_atoms": 0.314, "formation_energy_eV_per_atom": -0.859, "structure_is_from": "Alexandria"}], "energy_above_that_mixture_meV_per_atom": -13}, "structure": {"cell": {"a": 9.195, "b": 4.144, "c": 15.565}, "sites": [["Tl", "4c", 0.0875, 0.25, 0.1671], ["Ge", "4c", 0.3426, 0.25, 0.9351], ["Br", "4c", 0.2011, 0.25, 0.7938], ["Br", "4c", 0.3333, 0.25, 0.5018], ["Br", "4c", 0.4739, 0.25, 0.1239]], "relaxed_in": "r²SCAN+rVV10", "before_relaxation": {"source": "a calculated one from the Materials Project", "space_group": "Pnma", "cell": {"a": 9.503, "b": 4.181, "c": 15.549}, "sites": [["Tl", "4c", 0.079, 0.25, 0.1686], ["Ge", "4c", 0.3382, 0.25, 0.9361], ["Br", "4c", 0.2034, 0.25, 0.7927], ["Br", "4c", 0.3328, 0.25, 0.5036], ["Br", "4c", 0.4824, 0.25, 0.1199]]}}, "notes_on_the_results": {"notes": ["Through its 9 Br, Tl shares faces with 4 Tl and 1 Ge, edges with 2 Tl and 4 Ge, and corners with 4 Tl and 5 Ge. Through its 6 Br, Ge shares a face with 1 Tl, edges with 4 Tl and 4 Ge, and corners with 5 Tl.", "Another structure of this formula, one built by analogy with a form of RbGeI₃, in space group P2_12_12_1, lies 5 meV per atom below the crystal, which counts as a tie, and its volume is about 3% larger.", "No moments survive from a start with parallel spins.", "The band gap is indirect, from a point near k = (0, 0.19, 0) to a point near k = (0.44, 0, 0). The least direct gap lies at a point near k = (0.41, 0, 0). Here k is in the reciprocal axes of the conventional cell."], "on_the_method": {"known_error": "On compounds with a large volume per atom in our tests, it missed measured formation enthalpies by 0.06 eV per atom and volumes by 1.7% on average. Its competing phases and elements may have used any of our builds. Put on one zero, their energies agreed within 0.13 meV per atom in nine of ten, but about one magnetic run in fifty ended in another state."}}, "run_times": {"relaxation_and_ground_state": ["Our DFT code, r²SCAN+rVV10 single point, 2 runs (20 atoms): 19 s (12 k-points) and 43 s (16 k-points, spin-polarised) on 4 vCPUs (Intel Xeon).", "Our DFT code, r²SCAN+rVV10 relaxation, 2 runs (20 atoms): 21 s (16 k-points, 10 steps) and 21 s (72 k-points, 2 steps) on 16 vCPUs (Intel Xeon).", "Our DFT code, r²SCAN+rVV10 single point with band energies, 3 runs (20 atoms, 16 k-points): from 10 s (bands at 21 k-points) to 27 s (bands at 47 k-points) on 16 vCPUs (Intel Xeon), summing to 50 s.", "Our DFT code, r²SCAN+rVV10 single point with band energies (20 atoms, 16 k-points, bands at 7 k-points): 23 s on 4 vCPUs (Intel Xeon).", "Our DFT code, r²SCAN+rVV10+SOC single point with band energies (20 atoms, 12 k-points, bands at 15 k-points): 48 s on 16 vCPUs (Intel Xeon).", "Together these used 43 vCPU-minutes."]}}